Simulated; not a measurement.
{"formula": "HfCo2RuB", "space_group": "P4/mmm", "property": "electric field gradients and quadrupole couplings", "method": {"name": "r²SCAN", "program": "dft", "known_error": "In our tests on 74 crystals, none a known magnet or with a U, 83 quadrupole couplings lay typically 10% from the measured ones, but small ones can be far off, and in four salts with nearly degenerate d orbitals Fe's Mössbauer splittings were mostly 1.6 to 3 times too large."}, "notes": ["The gradients are for atoms at rest. Vzz is the tensor's principal value of largest size. A coupling is the size of eQVzz/h, for the isotope's tabulated quadrupole moment Q (Stone, IAEA, INDC(NDS)-0833, 2021).", "Spin–orbit coupling is left out, which can move the gradients at and beside Hf. In our tests it moved some heavy elements' by next to nothing, and Bi's in Bi₂Se₃ by over half.", "The gradients are those of the magnetic state, whose order, uneven filling of the orbitals or slight distortion can give a site a gradient or an asymmetry that the structure's symmetry forbids. Where it makes a site's atoms differ, the largest is given. An NQR line leaves out the hyperfine field of that order, which would split it.", "The remaining notes are on the crystal's structure and ground state.", "r²SCAN puts the magnetic metals Cr, Fe and Co too low in energy beside many of their compounds, so one that has been made can seem unstable, most of all where that element is among its competing phases.", "r²SCAN can give a metal moments that are too large, or that the real one lacks, and can choose the wrong order."], "caution": "Some of these results are doubtful; see the notes after them.", "structure": {"cell": {"a": 3.884, "c": 4.051}, "sites": [["Hf", "1a", 0, 0, 0], ["Co", "2e", 0, 0.5, 0.5], ["Ru", "1c", 0.5, 0.5, 0], ["B", "1d", 0.5, 0.5, 0.5]], "relaxed_in": "r²SCAN", "starting_structure": "a calculated one from the Alexandria database"}, "values": {"sites": {"Hf": {"Vzz_1e21_V_per_m2": 9.83, "asymmetry": 0.0, "isotope": "177Hf", "quadrupole_coupling_size_MHz": 801, "highest_NQR_line_MHz": 172}, "Co": {"Vzz_1e21_V_per_m2": -4.07, "asymmetry": 0.17, "isotope": "59Co", "quadrupole_coupling_size_MHz": 41.3, "highest_NQR_line_MHz": 8.83}, "Ru": {"Vzz_1e21_V_per_m2": -8.39, "asymmetry": 0.0, "isotope": "101Ru", "quadrupole_coupling_size_MHz": 93.3, "highest_NQR_line_MHz": 28.0}, "B": {"Vzz_1e21_V_per_m2": 0.02}}}, "ground_state": {"method": "r²SCAN", "program": "dft", "energy_above_hull_meV_per_atom": 117, "magnetic_order": "antiferromagnetic", "kind_of_order_is_decided_in_this_method": false}, "notes_on_the_results": {"notes": ["By Löwdin's projections, B's p orbital along the axis of Vzz holds 0.93 electrons, and the two across it 0.96 each on average. These counts move charge from anions to cations, so they compare only between sites with like neighbours, and to about 0.03 electron. In our tests an imbalance of under 0.2 electron followed the gradient poorly.", "At Hf, Co and Ru, a coarser mesh of k-points may change the gradient by up to a quarter, or by 0.04 × 10²¹ V/m² where it is small.", "At B the asymmetry comes out as 0.00, with Vzz along c (towards a neighbouring Ru), and 11B's coupling and highest NQR line as 0.019 and 0.009 MHz. Only Vzz is given as a value, and it shows only that the gradient is near zero, since in a metal so small a one may be mostly the k-mesh's noise.", "The remaining notes are on the crystal's structure and ground state.", "The magnetic order is undecided, since the lowest states are too close to rank with confidence."]}, "run_times": {"this_property": ["r²SCAN single point with electric field gradients, 2 runs (10 atoms, spin-polarised): 32 s (1,536 k-points) and 45 s (3,150 k-points) on 16 vCPUs (AMD EPYC).", "r²SCAN single point (10 atoms, 726 k-points, spin-polarised): 63 s on 4 vCPUs (AMD EPYC).", "Together these used 25 vCPU-minutes."]}}